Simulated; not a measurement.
{"formula": "Na3MnCr2Se6", "space_group": "C2/m", "property": "Bader charges", "method": {"name": "r²SCAN, with Bader's analysis of the density", "program": "our DFT code", "known_error": "In our tests on over 100 crystals, our DFT code's and VASP's mean charges of an element differed by 0.01 e in the median, and by about 0.3 e at most, in perchlorates, where our DFT code's match a calculation with all the electrons."}, "notes": ["Sites are numbered by element in the order of the structure's list, and are given only where an element's atoms differ by 0.05 e or more.", "A Bader charge is not an oxidation state: in a salt it's usually smaller, and in an alloy it also counts how the atoms share the space.", "Our own script averages the atoms' charges, and gives any maximum of the density on a bond between two like atoms of a non-metal or metalloid to those atoms.", "Electrons between the atoms, as in an electride, count as an atom's unless the density has a maximum there.", "The remaining notes are on the crystal's structure and ground state.", "Without a U, r²SCAN can turn an insulating sulfide or selenide with moments into a metal, as r²SCAN did GaV₄S₈ in our tests, though most such metals had no gap in HSE06 either.", "r²SCAN can give a metal moments that are too large, or that the real one lacks, and can choose the wrong order."], "caution": "The crystal's structure or ground state is in some doubt; see the notes after the results.", "values": {"mean_charges_e": {"Na": 0.85, "Mn": 1.22, "Cr": 1.29, "Se": -1.06}, "charges_of_unlike_sites_e": {"Se1": -1.1, "Se2": -1.04}, "mean_basin_volumes_Å3": {"Na": 9.4, "Mn": 11.4, "Cr": 10.9, "Se": 31.7}}, "structure": {"cell": {"a": 6.58, "b": 11.271, "c": 7.146, "beta": 108.32}, "sites": [["Na", "2a", 0, 0, 0], ["Na", "4g", 0, 0.336, 0], ["Mn", "2d", 0, 0.5, 0.5], ["Cr", "4h", 0, 0.1658, 0.5], ["Se", "4i", 0.2246, 0, 0.7104], ["Se", "8j", 0.2356, 0.3325, 0.7007]], "relaxed_in": "r²SCAN", "starting_structure": "a calculated one from the Alexandria database"}, "ground_state": {"method": "r²SCAN", "program": "our DFT code", "energy_above_hull_meV_per_atom": 9, "magnetic_order": "ferromagnetic", "kind_of_order_is_decided_in_this_method": false}, "notes_on_the_results": {"notes": ["The remaining notes are on the crystal's structure and ground state.", "The magnetic order is undecided, since the lowest states are too close to rank with confidence.", "The ground state's Fermi level lies about 0.5 eV below a gap of about 0.5 eV, with 1 hole between them for every 12 atoms."]}, "run_times": {"this_property": ["Our DFT code, r²SCAN single point with Bader charges (12 atoms, 8×8×8 k-mesh, spin-polarised): 2.2 min on 16 vCPUs (Intel Xeon)."]}}